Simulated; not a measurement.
{"formula": "Nb2CrCo3", "space_group": "R-3m", "property": "orbital make-up of the electronic states", "method": {"name": "r²SCAN, with Löwdin's projections of the states", "program": "our DFT code", "known_error": "In our tests on 61 crystals, our DFT code and VASP agreed within 0.05 eV on a centre and 1 point on a share nine times in ten, but another choice of orbitals often changes a share by 10 to 60% of itself, and typically moves a centre by 0.1 eV, or by 0.3 for an early metal's d and 0.7 for a metal's p."}, "notes": ["Our DFT code projects the states on free atoms' orbitals, made orthogonal by Löwdin's method, and our own script averages over energy, so counts and shares are approximate.", "A shell's centre is the mean energy of the middle 80% of its filled states, over all its element's atoms, and its marks are the means around their 10% and 90% points. Its count includes its share of the bonds, so a formally empty shell has one too.", "Energies are from the Fermi level, and states are counted down to −12 eV, or −17 for Nb 4d and Cr 3d. A shell may have gaps between its marks, so its centre is a mean and needn't be a level. Weight in a distant band can pull a mark far out, and the centre too.", "Densities of states are of both spins, and are converged to about 5%, except beside narrow peaks and in dips. Those at the Fermi level are averaged over about 0.1 eV, so beside a steep edge they take in its tail.", "The rest of the states lies in shells that aren't named, such as most elements' outer s, or in no orbital, as between the atoms. Most metals' empty p shells aren't projected on, so their neighbours' counts and shares take in part of that weight.", "The remaining notes are on the crystal's structure and ground state.", "r²SCAN puts the magnetic metals Cr, Fe and Co too low in energy beside many of their compounds, so one that has been made can seem unstable, most of all where that element is among its competing phases.", "r²SCAN can give a metal moments that are too large, or that the real one lacks, and can choose the wrong order."], "caution": "The crystal's structure or ground state is in some doubt; see the notes after the results.", "values": {"filled_shells": {"Nb 4d": {"electrons_per_atom": 4.3, "centre_eV": -2.42, "lower_mark_eV": -4.7, "upper_mark_eV": -0.5}, "Cr 3d": {"electrons_per_atom": 5.2, "centre_eV": -2.13, "lower_mark_eV": -4.4, "upper_mark_eV": -0.5}, "Co 3d": {"electrons_per_atom": 7.7, "centre_eV": -2.56, "lower_mark_eV": -4.3, "upper_mark_eV": -0.7}}, "states_at_the_fermi_level_per_eV_per_atom": 0.96, "mean_states_per_eV_per_atom_in_ranges_from_the_fermi_level": {"−1.5 to 0 eV": 1.18, "−0.3 to 0 eV": 1.04, "0 to 0.3 eV": 1.03, "0 to 1.5 eV": 1.08}, "shares_at_the_fermi_level_percent": {"Co 3d": 45, "Nb 4d": 31, "Cr 3d": 14, "the rest": 9}, "states_at_the_fermi_level_per_eV_per_atom_of_its_element": {"Nb 4d": 0.89, "Cr 3d": 0.82, "Co 3d": 0.87}}, "structure": {"cell": {"a": 4.841, "c": 11.67}, "sites": [["Nb", "6c", 0, 0, 0.3733], ["Cr", "3a", 0, 0, 0], ["Co", "9d", 0.5, 0, 0.5]], "relaxed_in": "r²SCAN", "starting_structure": "a calculated one from the Alexandria database"}, "ground_state": {"method": "r²SCAN", "program": "our DFT code", "energy_above_hull_meV_per_atom": 83, "magnetic_order": "antiferromagnetic", "kind_of_order_is_decided_in_this_method": false}, "notes_on_the_results": {"notes": ["Within 1.5 eV of the Fermi level the density of states, per eV and atom and averaged over about 0.1 eV, is highest (1.55) at −1.10 eV. Within 1.5 eV of the Fermi level it is lowest (0.85) at +0.90 eV.", "The remaining notes are on the crystal's structure and ground state.", "The magnetic order is undecided, since the lowest states are too close to rank with confidence.", "In its magnetic order, a distortion strains the crystal by up to 1.8% and shifts atoms by up to 0.04 Å, which is averaged out in the structure that is given."]}, "run_times": {"this_property": ["Our DFT code, r²SCAN single point with density of states (12 atoms, 9×9×9 k-mesh, 16×16×16 k-mesh for the density of states, spin-polarised): 6.7 min on 16 vCPUs (AMD EPYC)."]}}